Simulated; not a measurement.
{"formula": "ScZrZn4", "space_group": "F-43m", "property": "magnetic ground state among collinear orders", "method": {"name": "r²SCAN", "program": "dft", "known_error": "On metals with no moment on V to Ni or in an f shell in our tests, it told rightly whether a magnet has a net moment or is an antiferromagnet in 4 of 7, gave moments to 7 of 18 that have no magnetic order, and made weak magnets' moments several times too large. Its competing phases and elements may have used any of our builds. Put on one zero, their energies agreed within 0.13 meV per atom in nine of ten, but about one magnetic run in fifty ended in another state."}, "notes": ["The moments are spins alone, and a site's is that within a sphere whose radius is about 0.4 of its atom's shortest bond.", "The polarisation is averaged over about 0.1 eV.", "r²SCAN can give a metal moments that are too large, or that the real one lacks, and can choose the wrong order."], "caution": "Some of these results are doubtful; see the notes after them.", "values": {"magnetic_order": "ferromagnetic", "kind_of_order_is_decided_in_this_method": true, "net_moment_μB_per_formula_unit": 1.96, "magnetisation_T": 0.23, "site_moments_μB": {"Sc": 0.53, "Zr": 0.66}, "spin_polarisation_at_fermi_level_percent": 40, "list_of_orders": [{"order": "parallel spins", "energy_meV_per_magnetic_atom": 0}, {"order": "spins opposed in 1/4 of the Sc–Zr pairs at 3.19 Å, half of the Zr–Zr pairs at 5.20 Å and 7/12 of the Sc–Zr pairs at 6.10 Å (0.4 μB on Sc)", "energy_meV_per_magnetic_atom": 18.8}, {"order": "spins opposed in 1/4 of the Sc–Zr pairs at 3.19 Å, half of the Zr–Zr pairs at 5.20 Å and 3/4 of the Sc–Zr pairs at 6.10 Å (0.4 μB on Sc)", "energy_meV_per_magnetic_atom": 25}]}, "structure": {"cell": {"a": 7.358}, "sites": [["Sc", "4a", 0, 0, 0], ["Zr", "4c", 0.25, 0.25, 0.25], ["Zn", "16e", 0.6248, 0.6248, 0.6248]], "relaxed_in": "r²SCAN", "starting_structure": "a calculated one from the Alexandria database"}, "ground_state": {"method": "r²SCAN", "program": "dft", "energy_above_hull_meV_per_atom": 39}, "notes_on_the_results": {"notes": ["By their coarse meshes of k-points, the list's energies can be several meV off.", "Another structure of this formula, one from Alexandria in space group Immm, lies 22 meV per atom below the crystal.", "This is the lowest state found from nine collinear starts. The list's distances and energies, per Sc or Zr atom, are from rougher runs with fewer k-points, on the structure relaxed from parallel spins. With the two compared states relaxed and with the full k-points, the best other state of short period (spins opposed in 1/4 of the Sc–Zr pairs at 3.19 Å, half of Zr–Zr at 5.20 Å and 3/4 of Sc–Zr at 6.10 Å) lies 25 meV per Sc or Zr atom higher. An order that turns over less often, as with two layers up and two down, or unevenly, as with one spin in four, lies closer to parallel spins, at +21 meV per Sc or Zr atom with the full k-points, but isn't counted as the best other state. The list leaves out further states, from +26 up."]}}